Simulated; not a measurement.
{"formula": "Cr(C3H6O)2(SCN)2", "space_group": "P-1", "property": "Bader charges", "method": {"name": "r²SCAN+rVV10, with Bader's analysis of the density", "program": "our DFT code", "known_error": "In our tests on over 100 crystals, our DFT code's and VASP's mean charges of an element differed by 0.01 e in the median, and by about 0.3 e at most, in perchlorates, where our DFT code's match a calculation with all the electrons."}, "notes": ["Sites are numbered by element in the order of the structure's list, and are given only where an element's atoms differ by 0.05 e or more.", "A Bader charge is not an oxidation state: in a salt it's usually smaller, and in an alloy it also counts how the atoms share the space.", "Our own script averages the atoms' charges, and gives any maximum of the density on a bond between two like atoms of a non-metal or metalloid to those atoms.", "The remaining notes are on the crystal's structure and ground state.", "Without a U, the gap in r²SCAN+rVV10 of a compound with moments on an open d shell can be several times too narrow.", "r²SCAN+rVV10 can choose the wrong magnetic order, or give one to a crystal that really has none."], "values": {"mean_charges_e": {"N": -1.48, "H": 0.07, "Cr": 1.55, "C": 0.33, "O": -1.24, "S": 0.19}, "charges_of_unlike_sites_e": {"C1": -0.07, "C2": 0.94, "C3": -0.07, "C4": 0.5}, "mean_basin_volumes_Å3": {"N": 17.6, "H": 6.3, "Cr": 10.5, "C": 9.7, "O": 16.4, "S": 30.0}}, "structure": {"cell": {"a": 5.668, "b": 7.584, "c": 7.703, "alpha": 108.22, "beta": 99.58, "gamma": 99.09}, "sites": [["N", "2i", 0.2231, 0.8438, 0.8849], ["H", "2i", 0.0457, 0.7885, 0.5381], ["H", "2i", 0.1009, 0.5748, 0.3979], ["H", "2i", 0.1878, 0.3624, 0.6604], ["H", "2i", 0.3952, 0.6743, 0.1768], ["H", "2i", 0.463, 0.9256, 0.2437], ["H", "2i", 0.4827, 0.8093, 0.4163], ["Cr", "1a", 0, 0, 0], ["C", "2i", -0.0098, 0.3099, 0.6072], ["C", "2i", 0.1182, 0.7961, 0.2814], ["C", "2i", 0.3823, 0.8071, 0.2814], ["C", "2i", 0.3845, 0.7791, 0.8318], ["O", "2i", 0.0139, 0.1295, 0.8056], ["S", "2i", 0.3899, 0.3033, 0.2406]], "relaxed_in": "r²SCAN+rVV10", "starting_structure": "a measured one from the Crystallography Open Database"}, "ground_state": {"method": "r²SCAN+rVV10", "program": "our DFT code", "energy_above_hull_meV_per_atom": 218, "magnetic_order": "antiferromagnetic"}, "notes_on_the_results": {"notes": ["The basins leave out 3% of the cell, where the density is under 0.001 electrons per bohr³.", "The remaining notes are on the crystal's structure and ground state.", "Its volume ends 6% smaller than in the measured structure from which it began. The calculation leaves out thermal and zero-point expansion."]}, "run_times": {"this_property": ["Our DFT code, r²SCAN+rVV10 single point with Bader charges (54 atoms, 75 k-points, spin-polarised): 62 s on 16 vCPUs (AMD EPYC)."]}}